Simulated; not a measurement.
{"formula": "Hf2RuPdSb2", "space_group": "I-42d", "property": "band gap under pressure", "method": {"name": "r²SCAN, from cells of slightly less and more volume with the shape and atoms relaxed, at 0 K", "program": "dft", "known_error": "In our tests of r²SCAN on nine mostly stiff crystals without moments, the gap's dE/d ln V was on average 1.0 eV from the measured one and its dE/dP 7 meV per GPa, though a soft crystal's error per GPa can be many times that."}, "notes": ["The slopes leave out spin–orbit coupling, which can change them."], "caution": "The crystal's structure or ground state is in some doubt; see the notes after the results.", "structure": {"cell": {"a": 6.305, "c": 12.571}, "sites": [["Hf", "8d", 0.244, 0.25, 0.125], ["Ru", "4a", 0, 0, 0], ["Pd", "4b", 0, 0, 0.5], ["Sb", "8d", 0.7554, 0.25, 0.125]], "relaxed_in": "r²SCAN", "starting_structure": "a calculated one from the Open Quantum Materials Database"}, "values": {"gap_slope_with_pressure_meV_per_GPa": 7.1, "gap_slope_with_log_volume_eV": -1.03, "least_direct_gap_slope_with_log_volume_eV": -1.13, "hydrostatic_bulk_modulus_GPa": 146}, "ground_state": {"method": "r²SCAN", "program": "dft", "energy_above_hull_meV_per_atom": 0, "band_gap_eV": 0.92, "band_gap_with_spin_orbit_eV": 0.92, "magnetic_order": "none"}, "notes_on_the_results": {"notes": ["With 2% less and more volume (steps of 0.02 in ln V), and the shape and atoms relaxed, the pressure changes by +3.06 and −2.79 GPa, which is a bulk modulus of 146 GPa. Each 1% of volume changes a by 0.34% and c by 0.32%.", "The r²SCAN gap changes by +20 meV when squeezed and by −21 meV when stretched, so dE/d ln V is −1.03 eV and dE/dP is 7.1 meV per GPa.", "The least direct gap changes by +22 meV when squeezed and by −23 meV when stretched, so its dE/d ln V is −1.13 eV and its dE/dP is 7.7 meV per GPa.", "The remaining notes are on the crystal's structure and ground state.", "Without spin–orbit coupling, a narrow gap in r²SCAN of a compound of Sb, Te, Hg or Tl can be too wide as well as too narrow."]}, "run_times": {"this_property": ["r²SCAN relaxation in a fixed cell, 5 runs (12 atoms, 147 k-points): from 13 s (1 step) to 22 s (4 steps) on 16 vCPUs (AMD EPYC), summing to 83 s.", "r²SCAN single point with band energies, 3 runs (12 atoms, 5×5×5 k-mesh, bands at 33 k-points): 34 to 36 s each on 4 vCPUs (AMD EPYC), summing to 1.8 min.", "Together these used 29 vCPU-minutes."]}}